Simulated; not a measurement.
{"formula": "La3Ni6Rh2Pt", "space_group": "R-3m", "property": "magnetic ground state among collinear orders", "method": {"name": "r²SCAN", "program": "dft", "known_error": "On metals of V to Ni other than oxides and halides in our tests, it told rightly whether a magnet has a net moment or is an antiferromagnet in 82 of 96, made strong magnets' net moments 14% too large on average, and gave moments to 13 of 22 that have no magnetic order. Its competing phases and elements may have used any of our builds. Put on one zero, their energies agreed within 0.13 meV per atom in nine of ten, but about one magnetic run in fifty ended in another state."}, "notes": ["The moments are spins alone, and a site's is that within a sphere whose radius is about 0.4 of its atom's shortest bond.", "A label such as La2 counts that element's sites, in the structure's order.", "The values with spin–orbit coupling rest on a further run, with no atom moved and the spins started along c. All the others leave it out.", "Moments that are too large can reverse the polarisation's sign, as they do in iron.", "In our tests r²SCAN made most magnetic metals' net moments too large, a few by over half. A weak moment can be several times too large, and even a large one may not be real.", "The magnetic orders were compared without spin–orbit coupling, which is strong on Rh, and can change which is lowest."], "caution": "Some of these results are doubtful; see the notes after them.", "values": {"magnetic_order": "ferromagnetic", "kind_of_order_is_decided_in_this_method": false, "net_moment_μB_per_formula_unit": 2.39, "magnetisation_T": 0.14, "site_moments_μB": {"La2": -0.07, "Ni": 0.35, "Rh": 0.46}, "spin_polarisation_at_fermi_level_percent": -43, "with_spin_orbit": {"sizes_of_spin_moments_μB": {"Ni": 0.34, "Rh": 0.43}, "net_spin_moment_μB_per_formula_unit": 2.3}, "without_it_on_the_same_k_points": {"sizes_of_spin_moments_μB": {"Ni": 0.34, "Rh": 0.44}, "net_spin_moment_μB_per_formula_unit": 2.31}, "list_of_orders": [{"order": "parallel spins", "energy_meV_per_magnetic_atom": 0}, {"order": "spins opposed in none of the Ni–Ni pairs at 4.21 Å, all at 4.70 Å, none at 5.10 Å and all at 5.35 Å", "energy_meV_per_magnetic_atom": 2.0}, {"order": "spins opposed in none of the Ni–Ni pairs at 4.21 Å, 2/3 at 5.10 Å and 2/3 at 5.35 Å (0.2 μB on only 1/3 of the Ni and 0.1 μB on Rh)", "energy_meV_per_magnetic_atom": 14.7}, {"order": "spins opposed in none of the Ni–Ni pairs at 4.21 Å, 2/3 at 5.10 Å and 1/3 at 5.35 Å (0.3 μB on only 1/3 of the Ni and 0.1 μB on Rh)", "energy_meV_per_magnetic_atom": 14.9}]}, "structure": {"cell": {"a": 5.102, "c": 26.032}, "sites": [["La", "3a", 0, 0, 0], ["La", "6c", 0, 0, 0.1356], ["Ni", "18h", 0.1665, 0.8335, 0.2524], ["Rh", "6c", 0, 0, 0.3311], ["Pt", "3b", 0, 0, 0.5]], "relaxed_in": "r²SCAN", "starting_structure": "a calculated one from the Open Quantum Materials Database"}, "ground_state": {"method": "r²SCAN", "program": "dft", "energy_above_hull_meV_per_atom": 91}, "notes_on_the_results": {"notes": ["By their coarse meshes of k-points, the list's energies can be several meV off.", "The polarisation is averaged over about 0.1 eV, and is negative since it favours the minority spin.", "The magnetic order is undecided, since the lowest states are too close to rank with confidence. One of them has opposed spins and no net moment, and the values are for another. DFT often gives a metal weak moments that the real one lacks, so this one's may not be real.", "This is the lowest state found from 36 collinear starts. The list's distances and energies, per Ni or Rh atom, are from rougher runs with fewer k-points, on the structure relaxed from parallel spins. With the full k-points, and relaxed only where that promised a gain, the best other state lies 2.0 meV per Ni or Rh atom higher. The list leaves out further states, from +16.2 up."]}}